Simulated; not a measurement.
{"formula": "Sr6Te3Se2S", "space_group": "C2/m", "property": "electric field gradients and quadrupole couplings", "method": {"name": "r²SCAN+rVV10", "program": "dft", "known_error": "In our tests on 74 crystals, 83 quadrupole couplings of various elements lay typically 10% from the measured ones, and within 25% four times in five, though small ones can be far off."}, "notes": ["The gradients are for atoms at rest. Vzz is the tensor's principal value of largest size. A coupling is the size of eQVzz/h, for the isotope's tabulated quadrupole moment Q (Stone, IAEA, INDC(NDS)-0833, 2021). A site's number counts its element's sites in the structure's order.", "Spin–orbit coupling is left out, which can move the gradients at and beside Te. In our tests it moved some heavy elements' by next to nothing, and Bi's in Bi₂Se₃ by over half.", "The remaining notes are on the crystal's structure and ground state.", "The gap in r²SCAN+rVV10 is typically 20 to 30% too narrow, by our tests.", "With spin–orbit coupling a gap in r²SCAN+rVV10 is usually too narrow, so it needn't be nearer the real one than the gap without."], "caution": "Some of these results are doubtful; see the notes after them.", "structure": {"cell": {"a": 19.791, "b": 4.529, "c": 9.09, "beta": 103.54}, "sites": [["Sr", "4i", 0.1604, 0, 0.5901], ["Sr", "4i", 0.1699, 0, 0.0749], ["Sr", "4i", 0.4973, 0, 0.2646], ["Te", "2a", 0, 0, 0], ["Te", "4i", 0.3326, 0, 0.6657], ["Se", "4i", 0.334, 0, 0.1679], ["S", "2c", 0, 0, 0.5]], "relaxed_in": "r²SCAN+rVV10", "starting_structure": "a calculated one from the Alexandria database"}, "values": {"sites": {"Sr1": {"Vzz_1e21_V_per_m2": 0.47, "asymmetry": 0.28, "isotope": "87Sr", "quadrupole_coupling_size_MHz": 3.48, "highest_NQR_line_MHz": 0.576}, "Sr2": {"Vzz_1e21_V_per_m2": 0.178, "asymmetry": 0.99, "isotope": "87Sr", "quadrupole_coupling_size_MHz": 1.31, "highest_NQR_line_MHz": 0.201}, "Sr3": {"Vzz_1e21_V_per_m2": -0.53, "asymmetry": 0.76, "isotope": "87Sr", "quadrupole_coupling_size_MHz": 3.94, "highest_NQR_line_MHz": 0.625}, "Te1": {"Vzz_1e21_V_per_m2": 4.64, "asymmetry": 0.03}, "Te2": {"Vzz_1e21_V_per_m2": 4.78, "asymmetry": 0.02}, "Se": {"Vzz_1e21_V_per_m2": -2.45, "asymmetry": 0.28}, "S": {"Vzz_1e21_V_per_m2": -1.05, "asymmetry": 0.61, "Vzz_axis": "at 57° to its shortest bond (to Sr)", "isotope": "33S", "quadrupole_coupling_size_MHz": 1.76, "highest_NQR_line_MHz": 0.936}}}, "ground_state": {"method": "r²SCAN+rVV10", "program": "dft", "energy_above_hull_meV_per_atom": 27, "magnetic_order": "none"}, "notes_on_the_results": {"notes": ["By Löwdin's projections, S's p orbital along the axis of Vzz holds 1.64 electrons, and the two across it 1.62 each on average. These counts move charge from anions to cations, so they compare only between sites with like neighbours, and to about 0.03 electron. In our tests an imbalance of under 0.2 electron followed the gradient poorly.", "Where the asymmetry is near 1, Vzz's sign and axis say little."]}, "run_times": {"this_property": ["r²SCAN+rVV10 single point with electric field gradients (12 atoms, 96 k-points): 12 s on 16 vCPUs (AMD EPYC).", "r²SCAN+rVV10 single point (12 atoms, 96 k-points): 17 s on 16 vCPUs (AMD EPYC).", "Together these used 7.7 vCPU-minutes."]}}